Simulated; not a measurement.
{"reaction": "[InH2(OiPr)]2 → 2 InH2(OiPr)", "what": "Splitting the dimer of dihydrido(isopropoxo)indium, in the gas", "ligands": {"OiPr": "isopropoxo"}, "about": "Each species is calculated as one uncharged molecule in vacuum, in its lowest form found, whatever its form in a real solid, liquid or vapour. Molecules are chosen to fill series, and some have never been made.", "series": ["Splitting the dimer of MH2(OiPr), in the gas", "Splitting the dimer of In(OiPr)Z2, in the gas", "Splitting the dimer of InH2Z, in the gas"], "method": {"program": "The DFT code, in Gaussian basis sets, with all electrons and scalar relativity (X2C).", "structures": "Shapes, conformers and spins were searched with the learned potential OrbMol-v2. The lowest few of each spin were then relaxed in PBE0-D3(BJ), which also gave the harmonic vibrations. That used x2c-TZVPPall on C and H, and the energies' basis on other atoms.", "energies": "Single points on those structures, each with a search for lower electronic states, in x2c-TZVPPall (quadruple zeta from K on) with added diffuse functions, and with no counterpoise correction. Open shells are unrestricted, and so is a singlet where that lowers it. Each species has the spin that is lowest in ωB97M-V, which is the main method. ωB97M(2) is a double hybrid.", "CCSD(T)": "On restricted Hartree–Fock orbitals, in x2c-TZVPPall, plus MP2's change on going to x2c-QZVPPall with added diffuse functions. Hf to Hg instead have cc-pwCVTZ-PP and cc-pwCVQZ-PP, with core potentials. The valence is correlated, with any shells just under it, and the rest is frozen. It isn't extrapolated to a complete basis.", "thermal_terms": "An ideal gas at 1 bar, of rigid rotors with PBE0-D3(BJ)'s unscaled harmonic vibrations. The entropy of modes under about 100 cm⁻¹ is damped by Grimme's formula. Only one conformer counts, so entropies and free energies of floppy molecules are rough. All the methods share these terms, and the spin–orbit shift.", "charges_and_bond_orders": "Intrinsic charges and spin populations come from the DFT code's own form of intrinsic atomic orbitals, and bond orders are Wiberg–Mayer indices in similar orbitals.", "spin_orbit_coupling": "Its shift is that of self-consistent two-component PBE0, in a triple-zeta basis with spin–orbit core potentials on heavy atoms. A light degenerate radical has its first-order lowering instead, and a free F, Cl or Br atom has its hydride's shift plus that lowering (an atom's from the DFT code's built-in PBE atom)."}, "check_against_measurements": "This reaction counts as unchecked, as the check had too few cases like it. On 20 measured enthalpies of splitting dimers (halides of Li, Na, K, Al, Ga, In, Sn and Fe, and Al2Me6), ωB97M-V is off by a mean of 5 kJ/mol (3.1%), and passes the marks that were set beforehand.", "check_of_the_search": "Of 139 random reactions that were searched again, with 2.5 times the effort and other random starts, 0 of 263 species and 2 of 32 saddles came out over 4 kJ/mol lower. The largest fall in a barrier was 41 kJ/mol (13%). The reaction enthalpies moved by a mean of 0.1 kJ/mol (0.04%). That leaves out 1 whose repeat hadn't ended.", "products_less_reactants": {"enthalpy_at_298_K_kJ_per_mol": {"ωB97M-V": 217.1, "PBE0-D3(BJ)": 205.0, "r²SCAN-D4": 212.7, "ωB97M(2)": 216.7, "CCSD(T)": 218.5}, "agreement": "The 5 values agree on its sign. They span 14 kJ/mol, or 6% of ωB97M-V's.", "its_parts_kJ_per_mol": {"ωB97M-V electronic energy": 224.6, "spin–orbit shift": -0.3, "PBE0-D3(BJ) zero-point energy": -7.8, "heating to 298 K": 0.7}, "PBE0-D3(BJ)_entropy_at_298_K_J_per_mol_K": 212, "ωB97M-V_Gibbs_energy_at_1_bar_kJ_per_mol": {"298 K": 154, "500 K": 109, "700 K": 64}, "D3(BJ)_dispersion's_part_of_PBE0's_value_kJ_per_mol": 22.6}, "ceilings_on_the_rate": {"method": "A rough ceiling, as no path was searched: the equilibrium constant, times the rate at which the two products would rejoin if every collision of hard spheres 5 Å across did so, and at most kT/h. A barrier to rejoining, a change of spin or the need to line up makes the real rate lower, perhaps by powers of ten. It's the forward rate alone, in the high-pressure limit, so a small molecule at a reactor's pressure can be far slower, and a surface far faster. The rates aren't checked against measurements, and an error of 10 kJ/mol changes one 8-fold at 300 °C. The methods share their entropies, whose error can be tenfold too, and isn't in the spread.", "200 °C": {"log10_of_the_rate_per_s": {"ωB97M-V": -3.4, "PBE0-D3(BJ)": -2.0, "r²SCAN-D4": -2.9, "ωB97M(2)": -3.3, "CCSD(T)": -3.5}, "spread_across_methods_in_powers_of_ten": 1.5, "in_ωB97M-V": {"set_by": "the products' parting", "ΔH_kJ_per_mol": 215, "log10_of_the_prefactor_of_exp(−ΔH/RT)_per_s": 20.4}}, "300 °C": {"log10_of_the_rate_per_s": {"ωB97M-V": 0.8, "PBE0-D3(BJ)": 1.9, "r²SCAN-D4": 1.2, "ωB97M(2)": 0.9, "CCSD(T)": 0.7}, "spread_across_methods_in_powers_of_ten": 1.2, "in_ωB97M-V": {"set_by": "the products' parting", "ΔH_kJ_per_mol": 213, "log10_of_the_prefactor_of_exp(−ΔH/RT)_per_s": 20.3}}, "400 °C": {"log10_of_the_rate_per_s": {"ωB97M-V": 3.8, "PBE0-D3(BJ)": 4.7, "r²SCAN-D4": 4.1, "ωB97M(2)": 3.8, "CCSD(T)": 3.7}, "spread_across_methods_in_powers_of_ten": 1.1, "in_ωB97M-V": {"set_by": "the products' parting", "ΔH_kJ_per_mol": 212, "log10_of_the_prefactor_of_exp(−ΔH/RT)_per_s": 20.2}}}, "species": [{"species": "[InH2(OiPr)]2", "name": "dihydrido(isopropoxo)indium dimer", "formula": "C6H18In2O2", "spin": "singlet", "starts_relaxed": {"by the learned potential": 64, "by DFT, until clearly higher": 2}, "in_PBE0-D3(BJ)": {"bonds_to_the_centre": [{"ligand": "H", "count": 4, "distances_Å": {"In–H": 1.717}, "bond_order": 0.91, "relaxed_force_constant_N_per_m": 193, "ligand's_intrinsic_charge_e": -0.18}, {"ligand": "OiPr", "count": 2, "binds": "bridging", "distances_Å": {"In–O": [2.157, 2.157]}, "sum_of_those_bonds'_orders": 0.89, "ligand's_intrinsic_charge_e": -0.41}], "angles_degrees": {"H–In–H": [134], "H–In–O": [106, 109], "O–In–O": [78]}, "distance_between_the_centres_Å": 3.344, "bond_order_between_the_centres": 0.03, "centre's_charge_e": {"intrinsic": 0.77, "Bader": 1.39}, "dipole_moment_D": 0.02, "highest_filled_level_eV": -7.36, "orbital_gap_eV": 6.87, "zero_point_energy_kJ_per_mol": 581.6, "entropy_at_298_K_J_per_mol_K": 535, "strongest_harmonic_infrared_bands_[cm⁻¹,km/mol]": [[539, 448], [582, 444], [995, 192], [1153, 249], [1833, 629]], "atoms_Å": "In 0.000 0.000 0.000; H -1.080 -1.147 0.682; H 1.483 0.692 0.516; C 0.347 -1.817 -4.074; C 0.087 -1.805 -2.581; C 1.094 -2.662 -1.839; O 0.150 -0.473 -2.099; H -0.406 -1.234 -4.612; H 1.332 -1.396 -4.288; H 0.311 -2.835 -4.467; H -0.921 -2.208 -2.397; H 2.102 -2.268 -1.984; H 1.068 -3.692 -2.199; H 0.878 -2.686 -0.768; In -0.987 1.130 -2.989; H 0.098 2.274 -3.668; H -2.470 0.445 -3.515; C -1.364 2.934 1.088; C -1.090 2.930 -0.403; C -2.095 3.784 -1.150; O -1.141 1.599 -0.890; H -0.612 2.354 1.629; H -2.348 2.505 1.291; H -1.338 3.950 1.487; H -0.083 3.340 -0.576; H -3.102 3.382 -1.018; H -2.080 4.812 -0.786; H -1.870 3.815 -2.220"}}, {"species": "InH2(OiPr)", "name": "dihydrido(isopropoxo)indium", "formula": "C3H9InO", "spin": "singlet", "starts_relaxed": {"by the learned potential": 32, "by DFT, until clearly higher": 2}, "in_PBE0-D3(BJ)": {"bonds_to_the_centre": [{"ligand": "H", "count": 1, "distances_Å": {"In–H": 1.715}, "bond_order": 0.91, "relaxed_force_constant_N_per_m": 193, "ligand's_intrinsic_charge_e": -0.18}, {"ligand": "H", "count": 1, "distances_Å": {"In–H": 1.704}, "bond_order": 0.93, "relaxed_force_constant_N_per_m": 203, "ligand's_intrinsic_charge_e": -0.17}, {"ligand": "OiPr", "count": 1, "distances_Å": {"In–O": 1.987}, "bond_order": 0.81, "relaxed_force_constant_N_per_m": 292, "ligand's_intrinsic_charge_e": -0.49}], "angles_degrees": {"H–In–H": [136], "H–In–O": [112]}, "centre's_charge_e": {"intrinsic": 0.83, "Bader": 1.32}, "dipole_moment_D": 1.56, "highest_filled_level_eV": -7.33, "orbital_gap_eV": 5.79, "zero_point_energy_kJ_per_mol": 286.9, "entropy_at_298_K_J_per_mol_K": 374, "strongest_harmonic_infrared_bands_[cm⁻¹,km/mol]": [[545, 204], [1164, 128], [1834, 108], [1875, 172], [3124, 115]], "atoms_Å": "In 0.000 0.000 0.000; H -0.891 -0.231 1.447; H -0.116 -0.545 -1.611; C 1.825 3.306 1.359; C 1.889 1.795 1.496; C 3.270 1.332 1.923; O 1.561 1.202 0.262; H 2.082 3.800 2.299; H 0.822 3.623 1.066; H 2.524 3.637 0.588; H 1.172 1.493 2.278; H 4.006 1.614 1.166; H 3.561 1.779 2.876; H 3.295 0.246 2.030"}}], "notes_on_the_results": {"remarks": ["The dimer is bridged by 2 OiPr."]}, "run_times": ["search over shapes, conformers and spins, with the learned potential OrbMol-v2, 2 runs (14 to 28 atoms): 67 to 402 s each on 4 vCPUs (AMD EPYC).", "PBE0-D3(BJ) relaxations and vibrations, in the DFT code (28 atoms): 475 s on 16 vCPUs (AMD EPYC).", "single points in four functionals, with PBE0's charges and bond orders, in the DFT code (28 atoms): 168 s on 16 vCPUs (AMD EPYC).", "PBE0-D3(BJ) relaxations and vibrations, in the DFT code (14 atoms): 240 s on 4 vCPUs (AMD EPYC).", "single points in four functionals, with PBE0's charges and bond orders, in the DFT code (14 atoms): 159 s on 4 vCPUs (AMD EPYC).", "PBE0 single points without and with spin–orbit coupling, in the DFT code (28 atoms): 50 s on 8 vCPUs (AMD EPYC).", "CCSD(T) in a triple-zeta basis, and MP2 in a quadruple-zeta one, in the DFT code (28 atoms): 48 s on one H200.", "PBE0 single points without and with spin–orbit coupling, in the DFT code (14 atoms): 8 s on 4 vCPUs (AMD EPYC).", "CCSD(T) in a triple-zeta basis, and MP2 in a quadruple-zeta one, in the DFT code (14 atoms): 75 s on 16 vCPUs (Intel Xeon)."]}